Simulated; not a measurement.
{"formula": "RbSe2IO8", "space_group": "C2/m", "property": "orbital make-up of the electronic states", "method": {"name": "r²SCAN, with Löwdin's projections of the states", "program": "our DFT code", "known_error": "In our tests on 61 crystals, our DFT code and VASP agreed within 0.05 eV on a centre and 1 point on a share nine times in ten, but another choice of orbitals often changes a share by 10 to 60% of itself, and typically moves a centre by 0.1 eV, or by 0.3 for an early metal's d and 0.7 for a metal's p."}, "notes": ["Our DFT code projects the states on free atoms' orbitals, made orthogonal by Löwdin's method, and our own script averages over energy, so counts and shares are approximate.", "A shell's centre is the mean energy of the middle 80% of its filled states, over all its element's atoms, and its marks are the means around their 10% and 90% points. Its count includes its share of the bonds, so a formally empty shell has one too.", "What a shell has below the lowest energy that is counted, as in the 2s bands of N, O and F, is left out, so its count can be short.", "Energies are from the valence-band top, and states are counted down to −12 eV, or −17 for Rb 4p. A shell may have gaps between its marks, so its centre is a mean and needn't be a level. Weight in a distant band can pull a mark far out, and the centre too.", "The shares of the highest filled and the lowest empty state are means over any states that are degenerate with them. Those within 0.3 eV can differ, since a flatter band nearby can outweigh that state.", "The rest of the states lies in shells that aren't named, such as most elements' outer s, or in no orbital, as between the atoms. Most metals' empty p shells aren't projected on, so their neighbours' counts and shares take in part of that weight.", "These states are calculated without spin–orbit coupling, which would split I 5p, Rb 4p and Se 4p.", "The remaining notes are on the crystal's structure and ground state.", "The gap in r²SCAN is typically 20 to 30% too narrow, by our tests."], "structure": {"cell": {"a": 11.367, "b": 5.458, "c": 7.366, "beta": 117.61}, "sites": [["Rb", "2a", 0, 0, 0], ["Se", "4i", 0.2061, 0, 0.67], ["I", "2d", 0, 0.5, 0.5], ["O", "4i", 0.1749, 0, 0.4328], ["O", "4i", 0.358, 0, 0.8452], ["O", "8j", 0.1253, 0.2366, 0.7187]], "relaxed_in": "r²SCAN", "starting_structure": "a calculated one from the Alexandria database"}, "values": {"filled_shells": {"Rb 4p": {"electrons_per_atom": 6.0, "centre_eV": -8.11, "lower_mark_eV": -8.2, "upper_mark_eV": -7.8}, "Se 4p": {"electrons_per_atom": 1.4, "centre_eV": -5.59, "lower_mark_eV": -7.1, "upper_mark_eV": -3.1}, "I 5p": {"electrons_per_atom": 3.3, "centre_eV": -3.04, "lower_mark_eV": -7.8, "upper_mark_eV": -0.1}, "O 2p": {"electrons_per_atom": 4.8, "centre_eV": -2.64, "lower_mark_eV": -6.4, "upper_mark_eV": -0.9}}, "shares_within_0.3_eV_of_the_valence_band_top_percent": {"I 5p": 54, "O 2p": 42, "Se 4p": 1, "the rest": 3}, "shares_within_0.3_eV_of_the_conduction_band_bottom_percent": {"I 5p": 44, "O 2p": 27, "Se 4p": 5, "the rest": 25}, "shares_of_the_highest_filled_state_percent": {"I 5p": 51, "O 2p": 46, "Se 4p": 1, "the rest": 2}, "shares_of_the_lowest_empty_state_percent": {"I 5p": 43, "O 2p": 25, "Se 4p": 4, "the rest": 27}}, "ground_state": {"method": "r²SCAN", "program": "our DFT code", "energy_above_hull_meV_per_atom": 30, "magnetic_order": "none"}, "notes_on_the_results": {"notes": ["The highest energy at which Rb 4p holds most of the states is −7.87 eV, and the next band begins 0.45 eV above that."]}, "run_times": {"this_property": ["Our DFT code, r²SCAN single point with density of states (12 atoms, 144 k-points, 1,296-point k-mesh for the density of states): 34 s on 16 vCPUs (Intel Xeon)."]}}